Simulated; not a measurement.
{"formula": "LaMg2VN4", "space_group": "Pmn2_1", "property": "band gap under pressure", "method": {"name": "r²SCAN, from cells of slightly less and more volume with the shape and atoms relaxed, at 0 K", "program": "dft", "known_error": "In our tests of r²SCAN on nine mostly stiff crystals without moments, the gap's dE/d ln V was on average 1.0 eV from the measured one and its dE/dP 7 meV per GPa, though a soft crystal's error per GPa can be many times that."}, "notes": ["The remaining notes are on the crystal's structure and ground state.", "The gap in r²SCAN is typically 20 to 30% too narrow, by our tests."], "caution": "Some of these results are doubtful; see the notes after them.", "structure": {"cell": {"a": 7.1, "b": 5.826, "c": 5.427}, "sites": [["La", "2a", 0, 0.1499, 0], ["Mg", "4b", 0.2454, 0.3397, 0.485], ["V", "2a", 0, 0.8051, 0.4786], ["N", "2a", 0, 0.1201, 0.5212], ["N", "2a", 0, 0.7665, 0.1488], ["N", "4b", 0.2074, 0.6729, 0.6067]], "relaxed_in": "r²SCAN", "starting_structure": "a calculated one from the Alexandria database"}, "values": {"gap_slope_with_pressure_meV_per_GPa": 2.1, "gap_slope_with_log_volume_eV": -0.25, "least_direct_gap_slope_with_log_volume_eV": -0.4, "hydrostatic_bulk_modulus_GPa": 120}, "ground_state": {"method": "r²SCAN", "program": "dft", "energy_above_hull_meV_per_atom": 0, "band_gap_eV": 2.74, "magnetic_order": "none"}, "notes_on_the_results": {"notes": ["With 2% less and more volume (steps of 0.02 in ln V), and the shape and atoms relaxed, the pressure changes by +2.48 and −2.32 GPa, which is a bulk modulus of 120 GPa. Each 1% of volume changes a by 0.12%, b by 0.57% and c by 0.31%.", "The r²SCAN gap changes by +5 meV when squeezed and by −5 meV when stretched, so dE/d ln V is −0.25 eV and dE/dP is 2.1 meV per GPa.", "The least direct gap changes by +8 meV when squeezed and by −8 meV when stretched, so its dE/d ln V is −0.40 eV and its dE/dP is 3.4 meV per GPa.", "A slope of under 1 eV in the volume is within the method's error, so even its sign is unsure."]}, "run_times": {"this_property": ["r²SCAN relaxation in a fixed cell, 8 runs (16 atoms, 180 k-points): from 14 s (3 steps) to 35 s (5 steps) on 16 vCPUs (AMD EPYC), summing to 3.2 min.", "r²SCAN single point with band energies, 3 runs (16 atoms, 48 k-points, bands at 45 k-points): 20 to 22 s each on 4 vCPUs (AMD EPYC), summing to 62 s.", "Together these used 55 vCPU-minutes."]}}